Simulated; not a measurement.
{"formula": "GaF3", "space_group": "R-3c", "property": "point defect", "of": {"defect": "Zn on Ga's site"}, "method": {"name": "HSE06 supercell at one k-point, with the atoms held where r²SCAN left them after a search in PBEsol, and corrected for its size", "program": "VASP 6.6.1, with our DFT code for the band gap and the permittivities, and pydefect 0.10.1 for the correction", "known_error": "Only two deep acceptors' levels were checked, which were 0.06 and 0.13 eV deeper than measured; it binds localised holes less deeply than our study in r²SCAN, by up to 2 eV in the widest gaps."}, "notes": ["Charges from +1 to −1 were calculated, in a supercell of 64 atoms whose images lie 9.9 Å apart. There, at one mean-value k-point, away from Γ, VASP relaxed nine defect structures with PBEsol, and then, with r²SCAN, the best at each charge that the defect held. A relaxation stops, often at its first step in the second functional, once it is predicted to gain under 4 meV more in the first or 8 meV in the second, and that gain is counted. One that runs out of steps may have up to 50 meV left. The size correction (after Kumagai and Oba) uses a static permittivity of 5.8 to 6.6 by axis.", "No charge more negative than −1 was calculated, so any level at which this Zn takes electrons into its own s shell is missing. Only the nearest neighbours are listed, so longer bonds may be left out.", "The remaining notes are on the crystal's structure and ground state.", "The gap of a halide in r²SCAN is typically 25 to 35% too narrow, by our tests."], "caution": "Some of these results are doubtful; see the notes after them.", "values": {"host_band_gap_eV": 7.75, "stable_charges": [0, -1], "further_charges_may_be_stable": true, "transition_levels": [{"charges": "0/-1", "above_valence_band_eV": 1.87, "below_conduction_band_eV": 5.88}]}, "structure": {"cell": {"a": 4.936, "c": 13.1}, "sites": [["Ga", "6b", 0, 0, 0], ["F", "18e", 0.3805, 0, 0.25]], "relaxed_in": "r²SCAN", "starting_structure": "a measured one from the Crystallography Open Database"}, "ground_state": {"method": "r²SCAN", "program": "our DFT code", "energy_above_hull_meV_per_atom": 0, "magnetic_order": "none"}, "notes_on_the_results": {"notes": ["VASP then ran HSE06 on two of the defect's structures and on the perfect cell, with the atoms held. Those are the states that were stable in r²SCAN or might become so, and the hybrid hasn't tested any other charge. The valence-band top is the perfect cell's highest level, moved by r²SCAN's step from its k-point to the true top, and the gap of 7.7 eV is HSE06's by our DFT code.", "As the Fermi level rises through the gap, the defect's charge goes from 0 to −1. (0/−1) lies 1.87 eV above the valence-band top and 5.88 eV below the conduction-band bottom. No positive state was found to be stable in the gap (but no starting structure put a second hole into the first one's distortion).", "Counting from the valence-band top, the study from r²SCAN's energies, in the same gap, has (0/−1) at 3.70 eV. That study's energy at a charge of 0 isn't plain r²SCAN's, whose self-interaction tends to spread a carrier. The trapped hole's energy is taken from its orbital, as calculated in the same structure without that carrier.", "At a charge of −1, it has 6 F at 1.99 Å, where Ga had 6 F at 1.89 Å. At a charge of 0, with one unpaired electron and 93% of the atoms' spin on one Zn and four F, it has 6 F at 1.86 to 1.99 Å, where Ga had 6 F at 1.89 Å.", "With self-interaction taken out, the study in r²SCAN traps a hole 3.70 eV from the valence-band top, at a charge of 0. Methods can differ by half an eV or more on such a carrier, even on one structure.", "HSE06 often makes so wide a gap too narrow, by a few tenths of an eV or, in the widest, by over 2 eV, so levels may lie further from one edge or both than is given, and one just inside the true gap may be missed."]}, "run_times": {"this_property": ["Our DFT code, r²SCAN single point (8 atoms, 100 k-points): 3 s on 4 vCPUs (AMD EPYC 9R45).", "Our DFT code, HSE06 single point with band energies (8 atoms, 4×4×4 k-mesh, bands at 2 k-points): 14 s on 16 vCPUs (Intel Xeon).", "Our DFT code, r²SCAN single point with band energies (8 atoms, 6×6×6 k-mesh, bands at 4 k-points): 5 s on 4 vCPUs (Intel Xeon).", "Our DFT code, r²SCAN DFPT Γ-point phonons, permittivity and Born charges with their ground state (8 atoms, 100 k-points, further k-points of its own for the field's response): 25 s on 4 vCPUs (AMD EPYC).", "pydefect, finite-size charge corrections, 16 runs: 2 to 3 s each on 4 vCPUs, summing to 35 s.", "Its runs, timed or not, include those on the perfect crystal, and the semilocal search for the defect's structures."]}}